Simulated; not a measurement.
{"formula": "Pu2ICl3", "space_group": "C2/m", "property": "relaxed structure and formation energy", "method": {"name": "r²SCAN+U (U = 1 eV on Pu)", "program": "dft", "known_error": "On 18 oxides and halides of Np and Pu in our tests, each left out of the fit of its elements' energies, it missed measured formation enthalpies by 0.04 eV per atom on average, but, partly against estimated enthalpies, it put some halides 0.05 to 0.27 too low."}, "notes": ["The values with spin–orbit coupling rest on a further run, with no atom moved and the spins started along c. All the others leave it out.", "The hull is built from a list of measured and predicted phases of these elements, in the same method. Most of those were relaxed by a learned potential and then loosely by DFT, which in a few left the potential's cell as it was.", "The energies of the metals with a U, and of O₂, F₂ and Cl₂, each have a shift that is fitted to measured formation enthalpies.", "The density takes Pu's mass number as 244.", "A label such as Pu1 counts that element's sites, in the structure's order.", "The formation energy is relative to Pu's fitted energy, solid I₂ and Cl₂'s fitted energy.", "Our list of phases has no other structure of this formula, so none was compared.", "In our tests, r²SCAN+U put plutonium's dihalides, Pu₂Cl₅ and Pu₂Br₅ 40 to 110 meV per atom below mixtures of the metal and the trihalide. That is doubtful, since a study of the phase diagram of Pu and PuCl₃ found no lower chloride (Los Alamos report LADC-5728).", "The moments on plutonium are the spins alone, without the orbital moment, which opposes the spin and is usually as large or larger. The real moments on plutonium, and their order, may be quite different, or they may vanish. With five 5f electrons plutonium's real moment is about 1 μB at most, and with six it is zero, so a larger spin here doesn't mean a larger real moment.", "Plutonium has no stable isotope, so this crystal is radioactive.", "Its two gaps alone don't show whether spin–orbit coupling has inverted the bands.", "The formation energy isn't corrected for spin–orbit coupling.", "In our tests on NpO₂ and PuO₂, the gap in r²SCAN+U was 0.9 to 1.4 eV too narrow (against the measured gaps in McCleskey et al., J. Appl. Phys. 113, 013515, 2013).", "With spin–orbit coupling a gap in r²SCAN+U is usually too narrow, unless the bands are inverted, so it needn't be nearer the real one than the gap without.", "r²SCAN+U can choose the wrong magnetic order, or give one to a crystal that really has none."], "caution": "Some of these results are doubtful; see the notes after them.", "values": {"formation_energy_eV_per_atom": -2.053, "energy_above_hull_meV_per_atom": 32, "band_gap_eV": 0.41, "gap_is_direct": false, "least_direct_gap_eV": 0.43, "density_g_per_cm3": 5.13, "volume_Å3_per_atom": 38.9, "magnetic_order": "ferromagnetic", "kind_of_order_is_decided_in_this_method": true, "net_moment_μB_per_formula_unit": 12.0, "band_gap_with_spin_orbit_eV": 0.15, "dimensions_of_bonding": 3, "is_polar": false, "nearest_neighbours_Å": {"Pu–Cl": 2.83, "Pu–I": 3.25}, "neighbours": {"Pu1": "5 Cl (3 at 2.89 and 2 at 2.93 Å) and 2 I at 3.39 and 3.48 Å", "Pu2": "4 Cl (1 at 2.83, 2 at 2.87 and 1 at 2.89 Å) and 2 I at 3.25 Å [PuCl₄I₂ octahedron, angles 83 to 102°]", "I": "4 Pu (2 at 3.25, 1 at 3.39 and 1 at 3.48 Å)", "Cl1": "3 Pu (2 at 2.87 and 1 at 2.89 Å)", "Cl2": "3 Pu at 2.89 Å", "Cl3": "3 Pu (1 at 2.83 and 2 at 2.93 Å)"}, "lowest_mixture_of_other_formulas": [{"formula": "Pu2Cl5", "space_group": "C2/c", "share_of_atoms": 0.7, "formation_energy_eV_per_atom": -2.451, "structure_is_from": "OQMD"}, {"formula": "PuI2", "space_group": "P6_3mc", "share_of_atoms": 0.25, "formation_energy_eV_per_atom": -1.474, "structure_is_by_analogy": true}, {"formula": "Pu", "share_of_atoms": 0.05}], "energy_above_that_mixture_meV_per_atom": 32}, "structure": {"cell": {"a": 18.074, "b": 4.476, "c": 14.282, "beta": 126.11}, "sites": [["Pu", "4i", 0.1227, 0, 0.4417], ["Pu", "4i", 0.363, 0, 0.1431], ["I", "4i", 0.1025, 0, 0.6697], ["Cl", "4i", 0.1652, 0, 0.0005], ["Cl", "4i", 0.2681, 0, 0.4133], ["Cl", "4i", 0.4432, 0, 0.7219]], "relaxed_in": "r²SCAN+U (U = 1 eV on Pu)", "before_relaxation": {"source": "a calculated one from the Alexandria database", "left_out_as_compressed": true, "compared_with": "the relaxed cell, which is over 3% larger"}}, "notes_on_the_results": {"notes": ["DFT reaches this structure both by itself and after a learned potential has taken the relaxation's first steps. No distortion of lower symmetry was looked for, except any that an order of spins or orbitals brings, so the crystal may be unstable against one.", "Through its 2 I and 5 Cl, Pu1 shares edges with 7 Pu, and corners with 2 Pu. Through its 2 I and 4 Cl, Pu2 shares edges with 6 Pu, and corners with 2 Pu (Pu–I–Pu 134°).", "The lowest calculated mixture of competing phases rests on the fitted energy of Pu, with which that metal's compounds can be off by 1 eV for each of its atoms. Alloys and other metal-rich compounds of Pu are left out in r²SCAN+U, and one of them might lower the mixture.", "Occupations of the f shells' natural orbitals, out of 1 for each spin, with U = 1 eV on Pu: Pu1, majority 0.99 × 3, 0.98 × 2, 0.96, 0.03 and minority 0.02, 0.01 × 5, 0.00; Pu2, majority 0.99 × 3, 0.98, 0.97, 0.96, 0.03 and minority 0.02, 0.01 × 4, 0.00 × 2. These 5f orbitals are found without spin–orbit coupling, which would mix them, so the real states are combinations of them.", "The electrons with a U may settle in several states, and this is the lowest that a search found in this cell.", "The band gap is indirect, from Γ to the zone-boundary point k = (1, 0, 0). Both edges of the gap belong to the majority spin. The least direct gap within one spin lies at the zone-boundary point k = (1, 0, 0). Here k is in the reciprocal axes of the conventional cell."]}, "run_times": {"relaxation_and_ground_state": ["The learned potential PET-OMat, first guess at the structure, which DFT may not use (12 atoms): 9 s on 4 vCPUs (Intel Xeon).", "r²SCAN+U single point, with its SCF unconverged (12 atoms, 24 k-points, spin-polarised): 6.8 min on 4 vCPUs (Intel Xeon).", "r²SCAN+U single point, 25 runs (spin-polarised): from 46 s (24 atoms, 20 k-points, light settings) to 6.4 min (12 atoms, 24 k-points) on 16 vCPUs, summing to 51 min.", "r²SCAN+U single point, 6 runs (12 atoms, spin-polarised): from 46 s (12 k-points, light settings) to 9.8 min (24 k-points) on 4 vCPUs (Intel Xeon), summing to 25 min.", "r²SCAN+U search for the lowest filling of the orbitals, 3 runs (12 atoms, spin-polarised, light settings): from 68 s (5 k-points) to 3.3 min (12 k-points) on 4 vCPUs (Intel Xeon), summing to 7.6 min.", "r²SCAN+U relaxation, 7 runs (spin-polarised): from 2.1 min (12 atoms, 20 k-points, 2 steps) to 30 min (12 atoms, 54 k-points, 27 steps) on 16 vCPUs, summing to 56 min.", "r²SCAN+U single point with band energies, 3 runs (12 atoms, spin-polarised): from 71 s (80 k-points, bands at 10 k-points) to 1.9 min (80 k-points, bands at 89 k-points) on 16 vCPUs (Intel Xeon), summing to 4.6 min.", "r²SCAN+U+SOC single point with band energies, 2 runs (12 atoms, 36 k-points): 8.6 min (bands at 11 k-points) and 23 min (with a search for the band edges over many further k-points) on 16 vCPUs (Intel Xeon).", "Together these used 41 vCPU-hours."]}}